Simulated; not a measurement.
{"formula": "Rh2CuSn", "space_group": "P4/mmm", "property": "Bader charges", "method": {"name": "r²SCAN, with Bader's analysis of the density", "program": "our DFT code", "known_error": "In our tests on over 100 crystals, our DFT code's and VASP's mean charges of an element differed by 0.01 e in the median, and by about 0.3 e at most, in perchlorates, where our DFT code's match a calculation with all the electrons."}, "notes": ["A Bader charge is not an oxidation state: in a salt it's usually smaller, and in an alloy it also counts how the atoms share the space.", "Our own script averages the atoms' charges, and gives any maximum of the density on a bond between two like atoms of a non-metal or metalloid to those atoms.", "Electrons between the atoms, as in an electride, count as an atom's unless the density has a maximum there.", "The values leave out spin–orbit coupling."], "structure": {"cell": {"a": 4.298, "c": 3.172}, "sites": [["Rh", "2e", 0, 0.5, 0.5], ["Cu", "1a", 0, 0, 0], ["Sn", "1c", 0.5, 0.5, 0]], "relaxed_in": "r²SCAN", "starting_structure": "a calculated one from the Open Quantum Materials Database"}, "values": {"mean_charges_e": {"Rh": -0.52, "Cu": 0.22, "Sn": 0.82}, "mean_basin_volumes_Å3": {"Rh": 16.5, "Cu": 11.3, "Sn": 14.3}}, "ground_state": {"method": "r²SCAN", "program": "our DFT code", "energy_above_hull_meV_per_atom": 100, "magnetic_order": "none"}, "notes_on_the_results": {"notes": ["The remaining notes are on the crystal's structure and ground state.", "The crystal lies 100 meV per atom above another structure of this formula, a measured one (COD 1525353) in space group Fm-3m."]}, "run_times": {"this_property": ["Our DFT code, r²SCAN single point with Bader charges (4 atoms, 3,388 k-points): 35 s on 4 vCPUs (Intel Xeon)."]}}